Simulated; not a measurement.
{"what": "Modifying a surface, as before an etch: O replaced by 2 Cl, on bare monoclinic ZrO₂(-111)", "coverage": "1 exchange in the cell, which is 0.8 per nm², or 1/3 for each (1×1) cell of the unreconstructed face", "series": "The coverage changes, through 1, 2, 4, 7 and 9 in the cell.", "method": "Plane-wave PAW DFT in our DFT code, with a smooth cutoff centred on 570 eV, a Γ-centred 2×2 mesh, a dipole correction, and Gaussian smearing of 0.02 eV, extrapolated to zero. Slabs and gases were relaxed in r²SCAN+rVV10. RPBE, rev-vdW-DF2 and HSE06 are single points on the r²SCAN+rVV10 structures and lattice, and of those only rev-vdW-DF2 has dispersion. The cell keeps the untreated lattice, so a modified layer can be strained. Energies have no zero-point, thermal or spin–orbit terms, and none is a barrier. Each slab's energy had a search for lower electronic states, spin-polarised ones included (a lighter one in HSE06). Each gas is the lowest of a few shapes, in each functional's own lowest spin, which needn't be the measured ground state.", "starting_surface": "Zr₃₆O₇₂, over 133.1 Å². The slab was cut from the bulk crystal, with 3 trilayers, of which the lowest is held. Its back is bare and relaxed.", "search": "Basin hopping with short anneals, on the learned potentials PET-MAD-XS and PET-MAD-S (1.6), which have no spin, tried 6,002 structures, with the added atoms on the surface, in its bonds and beneath it. The lowest structures on like materials and with other added elements were also tried here, first on a learned potential. The surface's own atoms could move, but none was added or lost beyond the exchange, which fixes only the net composition. A structure didn't count if a molecule had come off, if two like added atoms had bonded, if one lay among the held atoms, or if it stood over 6 Å above the starting top. DFT calculated 11 of them and relaxed 4, with PET-MAD-S choosing the optimiser's steps. The lowest in this cell needn't be the real surface's form, nor one that it can reach.", "known_errors": "This surface's values haven't been checked against measurements. On elemental metals, r²SCAN+rVV10 overbound 14 measured adatoms by a mean 12% of their bonds (0.41 eV), and RPBE erred by 5%. Against nine measured enthalpies of reactions among main-group gases, the bare electronic energies were off by a mean 2% (0.16 eV) in r²SCAN+rVV10, 8% in RPBE, 5% in rev-vdW-DF2 and 2% in HSE06. Against four of tungsten's fluorides, which also lack spin–orbit coupling, r²SCAN+rVV10 overbound by a mean 7% (0.9 eV). Removal energies haven't been checked against measurements, and aren't etch rates. They can jump by several eV between coverages, with how well the hole heals. Of about 1,600 whose remaining atoms another calculation also reached, a fifth were over 10% lower with the rest in its lowest known form. RPBE's removal energies can be far below the others'. In one test each on Si, TiN and HfO₂, relaxing the slabs in RPBE at its own volume raised them by 1, 5 and 19% (up to 0.65 eV), which closed under a fifth of that difference. A second search, twice as hard and from another seed, ended over 0.05 eV a cell above or below the first in 3 of 78 plain overlayers, and in 33 of 76 rebuilt layers. Those 33 differed by a median 3% of the mean reaction energy (0.04 eV), and four by over 10%. On the same structures and one k-point, VASP differed from our DFT code by a mean 0.7% in both 173 reaction energies (0.01 eV) and 100 removal energies (0.03 eV).", "lowest_structure_in_r²SCAN+rVV10": "The added atoms lie on the surface, and break none of its back bonds.", "reaction_energies_eV (negative is downhill)": [{"reaction": "O(surface) + 2 HCl(g) → 2 Cl(surface) + H₂O(g)", "mean_from_the_starting_surface": {"r²SCAN+rVV10": -2.45, "RPBE": -1.37, "rev-vdW-DF2": -2.13, "HSE06": -2.06}, "methods_on_its_sign": "they agree"}, {"reaction": "O(surface) + Cl₂(g) → 2 Cl(surface) + 1/2 O₂(g)", "mean_from_the_starting_surface": {"r²SCAN+rVV10": -1.88, "RPBE": -0.82, "rev-vdW-DF2": -1.42, "HSE06": -1.4}, "methods_on_its_sign": "they agree"}], "the_modified_layer": {"about": "All in r²SCAN+rVV10, as means over each group. For the surface's own atoms, two numbers are the values before and after the modification. Bonds are judged by distance. A back bond joins two of the starting surface's atoms, other than H and terminal groups, and counts as broken once it's 25% longer or another atom has gone into it. ICOHP (more negative for a stronger covalent bond, and not a bond energy) and the bond order ICOBI come from our DFT code's own, still provisional projection, and compare only between bonds of the same elements. Bader's charges are left out where their basins are in doubt. Löwdin's depend on the projection, and show only trends.", "added_atoms": [{"atoms": "2 Cl, bonded to 2 Zr", "height_over_those_Å": 1.94, "Bader_charge_e": -0.71, "Löwdin_charge_e": -0.37, "Cl–Zr": {"length_Å": 2.707, "range_Å": [2.58, 2.98], "ICOHP_eV": -2.6, "ICOBI": 0.41}}], "lowest_and_highest_added_atom_over_the_starting_top_Å": [0.69, 0.84], "mean_distance_to_the_nearest_like_added_atom_Å": {"Cl": 4.3}, "the_surface's_atoms": [{"atoms": "2 Zr, bonded to 1 Cl of the added atoms", "rise_Å": -0.03, "Bader_charge_e": [2.65, 2.64], "change_of_Löwdin_charge_e": -0.04, "back_bonds_an_atom": {"before": 6.5, "kept": 6.0, "lost_in_the_exchange": 0.5}, "kept_back_bonds": {"to": "O", "length_Å": [2.168, 2.156], "ICOHP_eV": [-3.97, -4.05], "ICOBI": [0.522, 0.534]}}, {"atoms": "1 Zr, bonded to 2 Cl of the added atoms", "rise_Å": 0.0, "Bader_charge_e": [2.65, 2.65], "change_of_Löwdin_charge_e": -0.05, "back_bonds_an_atom": {"before": 6.0, "kept": 5.0, "lost_in_the_exchange": 1.0}, "kept_back_bonds": {"to": "O", "length_Å": [2.188, 2.134], "ICOHP_eV": [-3.92, -4.35], "ICOBI": [0.531, 0.592]}}], "broken_back_bonds_in_the_cell": 0}, "levels_eV": {"about": "The edges are the highest filled and lowest empty levels on the mesh, from the vacuum over the top face. The whole slab's are often states of its untreated back. They are a thin slab's, which may be surface states, and aren't the bulk's ionisation energy or electron affinity.", "edges": {"r²SCAN+rVV10": {"before": {"whole_slab": [-6.85, -2.73]}, "after": {"whole_slab": [-7.2, -3.13]}}, "HSE06": {"before": {"whole_slab": [-7.54, -2.34]}, "after": {"whole_slab": [-7.85, -2.74]}}}, "rise_of_the_vacuum_level_over_the_held_atoms'_potential": {"r²SCAN+rVV10": 0.38, "RPBE": 0.4, "rev-vdW-DF2": 0.36, "HSE06": 0.39}}, "other_structures": {"others_that_r²SCAN+rVV10_relaxed_to_within_0.01_to_0.2_eV_a_cell": 2, "some_with_other_sites_or_bonds (which needn't be the next lowest)": [{"r²SCAN+rVV10_energy_above_this_one_eV_a_cell": 0.07, "added_atoms": "1 Cl bonded to 1 Zr; 1 Cl bonded to 2 Zr. Broken bonds of the surface's own: 0."}, {"r²SCAN+rVV10_energy_above_this_one_eV_a_cell": 0.65, "added_atoms": "2 Cl bonded to 2 Zr. Broken bonds of the surface's own: 1. New ones: 2."}]}, "structure": {"about": "Relaxed in r²SCAN+rVV10, in Cartesian Å, and without its 63 deepest atoms.", "cell": [[11.97, 0.0, 0.0], [-4.981, 11.115, 0.0], [0.0, 0.0, 28.0]], "added": ["Cl 2.56 7.09 11.65", "Cl 6.80 6.39 11.49"], "others": ["O 0.37 2.69 10.80", "O 0.96 10.04 10.80", "O 3.33 1.75 10.34", "O -2.33 5.44 10.32", "O 4.02 9.24 10.28", "O 9.58 1.70 10.24", "O -1.74 9.07 10.23", "O 4.11 5.29 10.07", "O 0.13 5.30 9.94", "O 5.81 1.55 9.93", "Zr -1.14 3.57 9.92", "Zr 4.97 7.33 9.91", "Zr -0.52 10.99 9.89", "O 6.42 8.90 9.85", "O 0.25 0.16 9.68", "O 6.62 3.90 9.66", "Zr 4.55 3.31 9.63", "Zr 5.21 10.75 9.62", "Zr -1.12 7.05 9.60", "Zr 2.06 5.80 9.48", "Zr 2.08 9.26 9.40", "Zr 1.46 1.85 9.37", "Zr -3.62 9.47 9.37", "Zr 7.70 2.07 9.37", "O 0.81 7.64 9.23", "Zr 7.88 5.46 9.23", "O 2.45 3.78 8.88", "O -3.19 7.45 8.85", "O 8.12 0.07 8.84", "O 3.30 7.36 8.65", "O -2.39 11.06 8.65", "O 8.94 3.66 8.62", "O 6.11 6.49 8.43", "O -0.24 2.82 8.31", "O 0.46 10.33 8.29", "O 4.57 2.95 7.66", "O 5.25 10.39 7.65", "O -1.16 6.57 7.64", "O 1.66 5.69 7.29", "O 7.30 1.99 7.29", "O -4.00 9.40 7.29", "O 1.79 1.90 7.08", "O 8.09 5.59 7.08", "O 2.46 9.30 7.06"]}, "run_times": ["r²SCAN+rVV10 relaxation of the starting surface in our DFT code, with other functionals' single points (108 atoms): 527 s on 16 vCPUs (AMD EPYC).", "r²SCAN+rVV10 relaxations of a gas in our DFT code, with other functionals' single points, 4 runs (2 to 3 atoms): 93 to 800 s each on 8 vCPUs (AMD EPYC).", "relaxations with the treatment undone, on the learned potential PET-MAD-S (1.6): 149 s on 16 vCPUs (AMD EPYC).", "HSE06 single points in our DFT code, from r²SCAN+rVV10's states, 2 runs (108 to 109 atoms): 49 to 52 s each on one H200.", "basin hopping on the learned potentials PET-MAD-XS and PET-MAD-S (1.6), 2 runs (109 atoms): 1,197 to 2,023 s each on 16 vCPUs (AMD EPYC).", "r²SCAN+rVV10 relaxations of a coverage's candidates in our DFT code, with other functionals' single points (109 atoms): 2,454 s on 16 vCPUs (AMD EPYC).", "relaxations with a learned potential, and not DFT, 2 runs (109 atoms): 1 s each on one shared H100.", "a look for atoms to remove, on the learned potential PET-MAD-S (1.6): 2 s on 16 vCPUs (AMD EPYC)."]}